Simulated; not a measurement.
{"formula": "Rh2MnIn", "space_group": "P4/mmm", "property": "relaxed structure and formation energy", "method": {"name": "r²SCAN", "program": "our DFT code", "known_error": "On magnetic metals in our tests, it missed measured formation enthalpies by 0.08 eV per atom and volumes by 2% on average. Its competing phases and elements may have used any of our builds. Put on one zero, their energies agreed within 0.13 meV per atom in nine of ten, but about one magnetic run in fifty ended in another state."}, "notes": ["A learned potential took the relaxation's first steps, and DFT finished it. No distortion of lower symmetry was looked for, except any that an order of spins or orbitals brings, so the crystal may be unstable against one.", "The hull is built from a list of measured and predicted phases of these elements, in the same method. Most of those were relaxed by a learned potential and then loosely by DFT, which in a few left the potential's cell as it was.", "In our tests the cohesive energies of 22 transition metals missed by 0.4 eV per atom on average, and a compound carries its elements' errors in proportion.", "The states at the Fermi level are averaged over about 0.1 eV.", "r²SCAN can give a metal moments that are too large, or that the real one lacks, and can choose the wrong order."], "values": {"formation_energy_eV_per_atom": -0.501, "energy_above_hull_meV_per_atom": 24, "cohesive_energy_eV_per_atom": 4.63, "band_gap_eV": 0.0, "states_at_fermi_level_per_eV_per_atom": 0.38, "unenhanced_sommerfeld_coefficient_mJ_per_K2_per_mol_of_atoms": 0.89, "density_g_per_cm3": 10.17, "volume_Å3_per_atom": 15.32, "magnetic_order": "ferromagnetic", "kind_of_order_is_decided_in_this_method": true, "net_moment_μB_per_formula_unit": 4.71, "dimensions_of_bonding": 3, "is_polar": false, "nearest_neighbours_Å": {"Rh–In": 2.71, "Rh–Mn": 2.71}, "neighbours": {"Rh": "4 Mn at 2.71 Å, 4 In at 2.71 Å and 6 Rh (4 at 3.11 and 2 at 3.16 Å)", "Mn": "8 Rh at 2.71 Å, 4 In at 3.11 Å and 2 Mn at 3.16 Å", "In": "8 Rh at 2.71 Å, 4 Mn at 3.11 Å and 2 In at 3.16 Å"}, "lowest_mixture_of_other_formulas": [{"formula": "MnRh3In2", "space_group": "P-3m1", "share_of_atoms": 0.75, "formation_energy_eV_per_atom": -0.541, "structure_is_by_analogy": true}, {"formula": "MnRh", "space_group": "Pm-3m", "share_of_atoms": 0.25, "formation_energy_eV_per_atom": -0.42, "structure_is_from": "the Materials Project"}], "energy_above_that_mixture_meV_per_atom": 10}, "structure": {"cell": {"a": 4.402, "c": 3.163}, "sites": [["Rh", "2e", 0, 0.5, 0.5], ["Mn", "1a", 0, 0, 0], ["In", "1c", 0.5, 0.5, 0]], "relaxed_in": "r²SCAN", "before_relaxation": {"source": "a calculated one from the Open Quantum Materials Database", "space_group": "P4/mmm", "cell": {"a": 4.412, "c": 3.201}, "sites": [["Rh", "2e", 0, 0.5, 0.5], ["Mn", "1a", 0, 0, 0], ["In", "1c", 0.5, 0.5, 0]]}}, "repeats": [{"of": "relaxation and ground state", "report": ["VASP relaxed Rh₂MnIn again in r²SCAN, from our DFT code's structure but with its own starting spins, with VASP's own PAW files and energies of the elements. Our DFT code's values are in brackets.", "It has space group P4/mmm, with a = 4.404 Å (4.402 Å), c = 3.166 Å (3.163 Å).", "Formation energy: −0.499 eV per atom (−0.501).", "Volume: 15.35 Å³ per atom (15.32).", "Gap: 0.00 eV (0.00).", "Net moment: 4.70 μB per formula unit (4.71).", "Largest site moment: 4.08 μB (4.07).", "Magnetism: ferromagnetic, with a net moment of 4.70 μB per formula unit (μ₀M = 0.892 T). The moments within atomic spheres, whose radii are about 0.4 of each atom's shortest bond and so grow with it, are Rh 0.33, Mn 4.08, In −0.04 μB.", "This is the lowest state found from ten collinear starts. On the structure relaxed from parallel spins, rougher runs with fewer k-points give the states these energies in meV per Mn, by the share of Mn–Mn pairs that are opposed: parallel, 0; half at 3.16 Å and half at 4.40 Å, +14.4; half at 3.16 Å and none at 4.40 Å, +16.9; none at 3.16 Å and half at 4.40 Å, +20; all at 3.16 Å and half at 4.40 Å, +20. With each relaxed and with the full k-points, the best other state (none at 3.16 Å and half at 4.40 Å) lies 16.2 meV per Mn higher. The list leaves out further states, from +34 up."], "run_times": {"this_calculation": ["The learned potential PET-OMat, finite-difference Hessian to precondition DFT's relaxation, 4 runs: from 7 s to 12 s (both of those: 4 atoms) on 4 vCPUs (Intel Xeon), summing to 34 s."]}}], "notes_on_the_results": {"notes": ["The formation energy is relative to fcc Rh, antiferromagnetic δ-Mn (lower in r²SCAN than its usual form) and tetragonal In.", "The crystal lies 24 meV per atom above another structure of this formula, one from the Materials Project in space group Fm-3m. That structure has a formation energy of −0.525 eV per atom and 15.3 Å³ per atom, and is listed with 4 atoms in its primitive cell. On its own mesh of k-points, that structure's gap is zero in r²SCAN."]}, "run_times": {"relaxation_and_ground_state": ["The learned potential PET-OMat, first guess at the structure, which DFT may not use (4 atoms): 6 s on 4 vCPUs (Intel Xeon).", "Our DFT code, r²SCAN single point, 13 runs (spin-polarised): from 6 s (4 atoms, 144 k-points) to 26 s (8 atoms, 512 k-points, light settings) on 4 vCPUs (Intel Xeon), summing to 3.4 min.", "Our DFT code, r²SCAN single point, 4 runs (spin-polarised): from 12 s (16 atoms, 200 k-points, light settings) to 57 s (16 atoms, 864 k-points) on 16 vCPUs (Intel Xeon), summing to 1.9 min.", "Our DFT code, r²SCAN relaxation (4 atoms, 588 k-points, spin-polarised, 4 steps): 18 s on 4 vCPUs (Intel Xeon).", "Our DFT code, r²SCAN relaxation, 3 runs (spin-polarised): from 9 s (8 atoms, 288 k-points, 4 steps) to 21 s (4 atoms, 3,388 k-points, 5 steps) on 16 vCPUs (Intel Xeon), summing to 48 s.", "Our DFT code, r²SCAN single point (16 atoms, 384 k-points, spin-polarised): 3.8 min on 16 vCPUs (Intel Xeon).", "Our DFT code, r²SCAN single point with band energies (4 atoms, 3,456 k-points, bands at 328 k-points, spin-polarised): 21 s on 16 vCPUs (Intel Xeon).", "Together these used 2.1 vCPU-hours."]}}